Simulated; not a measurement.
{"formula": "Rb2CuTaSe4", "space_group": "Fddd", "property": "point defect", "of": {"defect": "Se vacancy"}, "method": {"name": "r²SCAN+rVV10 supercell at one k-point, searched from several starting structures in PBEsol, corrected for its size, and set against HSE06's band edges", "program": "VASP 6.6.1, with our DFT code for the band edges and the permittivity, our DFT code for the search for higher spins, and pydefect 0.10.1 for the correction", "known_error": "Seven anion vacancies' levels were 0.6 eV from measured ones on average; formation energies were 0.5 eV off for Schottky and Frenkel pairs, nearly all in halides, and a like calculation of neutral oxygen vacancies was 0.8 eV off."}, "notes": ["Charges from +2 to 0 were calculated, in a supercell of 48 atoms whose images lie 11.0 Å apart. There, at one mean-value k-point, away from Γ, VASP relaxed six defect structures with PBEsol, and then, with r²SCAN+rVV10, the best at each charge that the defect held. A relaxation stops, often at its first step in the second functional, once it is predicted to gain under 4 meV more in the first or 8 meV in the second, and that gain is counted. One that runs out of steps may have up to 50 meV left. The size correction (after Kumagai and Oba) uses a static permittivity of 6.3 to 7.5 by axis.", "The remaining notes are on the crystal's structure and ground state.", "r²SCAN+rVV10 puts Cu's and Ag's filled d levels too high, so such a compound's gap is typically 0.6 to 1.1 eV too narrow, and can close."], "caution": "Some of these results are doubtful; see the notes after them.", "structure": {"origin_choice": 2, "cell": {"a": 5.737, "b": 13.816, "c": 24.436}, "sites": [["Rb", "16g", 0.125, 0.125, 0.4457], ["Cu", "8a", 0.125, 0.125, 0.125], ["Ta", "8b", 0.125, 0.125, 0.625], ["Se", "32h", 0.1198, 0.2747, 0.9314]], "relaxed_in": "r²SCAN+rVV10", "starting_structure": "a measured one from the Crystallography Open Database"}, "values": {"host_band_gap_eV": 2.91, "stable_charges": [1, 0], "further_charges_may_be_stable": true, "transition_levels": [{"charges": "+1/0", "above_valence_band_eV": 0.97, "below_conduction_band_eV": 1.94}], "formation_energy_with_fermi_level_at_valence_band_top_eV": {"+1": 1.51, "0": 2.47}, "formation_energy_with_fermi_level_in_mid_gap_eV": 2.47, "growth_for_these_energies": {"favours_the_defect": "most", "chemical_potentials_from_elements_at_0_K_eV": {"Se": -1.08}, "in_equilibrium_with": ["elemental Cu", "solid Rb₃TaSe₄ (structure by analogy)", "solid RbTa₂Se₄ from our own calculations"]}, "opposite_growth": {"chemical_potentials_from_elements_at_0_K_eV": {"Se": -0.01}, "in_equilibrium_with": ["solid Rb₂Se₅ from the Materials Project", "solid Rb₃CuTa₂Se₁₂ (structure by analogy)", "solid CuSe₂ from the Materials Project"], "adds_to_formation_energy_eV": 1.07}, "unpaired_electrons": {"+1": 1, "0": 0}, "capture_of_a_carrier": {"charge_before": 1, "captures": "electron", "zero_phonon_line_eV": 1.94, "relaxation_energy_eV": 0.61, "mean_phonon_energy_meV": 10, "huang_rhys_factor": 58.4, "classical_barrier_to_nonradiative_capture_eV": 0.73, "emission_peak_if_radiative_eV": 1.33, "emission_width_at_300_K_eV": 0.42}}, "ground_state": {"method": "r²SCAN+rVV10", "program": "our DFT code", "energy_above_hull_meV_per_atom": 0, "magnetic_order": "none"}, "notes_on_the_results": {"notes": ["Aligned by the mean electrostatic potential, HSE06's valence-band top lies 0.42 eV below r²SCAN+rVV10's, and its conduction-band bottom 0.24 eV above r²SCAN+rVV10's, whose gap is 2.24 eV with the supercell's settings. These values leave out spin–orbit coupling, which narrows the ground state's gap by 0.04 eV. Unless it is said below, a deep level stays put while those edges move, so its depth changes by that edge's shift.", "At a charge of +1, with one unpaired electron and 82% of the atoms' spin on one Ta, its nearest Ta (at first 2.41 Å away) moves about 0.1 Å outwards, and its nearest Cu (at first 2.44 Å away) moves about 0.3 Å outwards. At a charge of 0, its nearest Ta (at first 2.41 Å away) moves about 0.2 Å outwards, and its nearest Cu (at first 2.44 Å away) moves about 0.4 Å inwards.", "Where a closed shell's last filled and first empty orbitals lay close in energy and were at least partly localised, our DFT code relaxed it in r²SCAN+rVV10 both without spin and as a triplet. For the charge of +2, where they lay 0.04 eV apart, the triplet puts a hole into the valence band, and so isn't counted as a state of the defect; its total energy is 0.16 eV lower than the closed shell's. With the true, wider gap the defect might hold such a triplet, so the spin at +2 is unsure in r²SCAN+rVV10. No state with opposed spins and no net moment was sought.", "At a charge of +1 the defect can capture an electron from the conduction-band bottom, which frees 1.94 eV. The atoms then move, by 7.8 amu^½ Å in mass-weighted distance, and give 0.61 eV to phonons, so the emission peaks at 1.33 eV. Of that relaxation, 0.13 eV is the correction for the cell's size, mostly for the ions' polarisation beyond it. The motion and its forces are only those within the cell. By the forces that set off that motion, the phonons' mean energy is 10 meV, and so the Huang–Rhys factor is 58. That makes the band 0.19 eV wide at half its height in the cold, and 0.42 eV at 300 K. The two states' parabolas cross 0.73 eV up, which is the classical barrier to capture without light. Any error in HSE06's gap passes into these energies. Stiff modes rule the phonons' mean energy, so the Huang–Rhys factor is a lower bound. In our tests in GaN, this method's emission peaks were 0.15 to 0.9 eV too low.", "No run was made at a negative charge, since the search stops where PBEsol shows no level of the defect's own for more electrons, so such a state isn't ruled out.", "This method gives each carrier all of its band edge's move from r²SCAN to HSE06, or none of it, though a carrier may really take a part. Carriers that several atoms near the defect share are given none, which may leave the calculated state too low at a charge of +2. So the energy at a charge of +2 turns on that, and isn't settled.", "These numbers aren't settled, and are only for information. With the Fermi level at the valence-band top, the formation energy came out at 2.03 eV at a charge of +2.", "HSE06 often makes so wide a gap too narrow, by a few tenths of an eV or, in the widest, by over 2 eV, so levels may lie further from one edge or both than is given, and one just inside the true gap may be missed. The edges' error also passes into the formation energies of charged states, and of those with a shallow or localised carrier."]}, "run_times": {"this_property": ["Our DFT code, r²SCAN single point, 2 runs (16 atoms): 17 s (20 k-points) and 29 s (80 k-points) on 4 vCPUs (AMD EPYC).", "Our DFT code, r²SCAN single point with band energies, 2 runs (16 atoms, 20 k-points): 12 s (bands at 27 k-points) and 17 s (bands at 64 k-points) on 16 vCPUs (AMD EPYC).", "Our DFT code, HSE06 single point with band energies (16 atoms, 24 k-points, bands at 4 k-points): 3.4 min on 16 vCPUs (Intel Xeon).", "Our DFT code, r²SCAN single point with band energies (16 atoms, 75 k-points, bands at 4 k-points): 32 s on 4 vCPUs (Intel Xeon).", "Our DFT code, r²SCAN DFPT Γ-point phonons, permittivity and Born charges with their ground state (16 atoms, 40 k-points, further k-points of its own for the field's response): 76 s on 16 vCPUs (Intel Xeon).", "pydefect, finite-size charge corrections, 8 runs: 3 s each on 4 vCPUs, summing to 24 s.", "Our DFT code, r²SCAN+rVV10 relaxation of a supercell's atoms, to compare its spins, 2 runs (47 atoms, 1 k-point): 92 s (2 steps) and 4.9 min (spin-polarised, 5 steps) on 4 vCPUs (Intel Xeon).", "Its runs, timed or not, include those on the perfect crystal, and any on an element, but not those behind its hull of competing phases."]}}